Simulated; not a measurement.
{"formula": "La2Pd4Ga3Sn", "space_group": "P-4m2", "property": "optical response and colour of a metal", "method": {"name": "r²SCAN", "program": "dft", "known_error": "In our tests on 21 metals, its reflectance near 633 nm missed the measured one by 4 percentage points in the median, but by 19 to 28 in copper, TiN and AuAl₂, and in an earlier test by 38 in VN."}, "notes": ["The spectrum is that of independent particles, without local fields or spin–orbit coupling. The free electrons' damping isn't calculated, but taken as 0.1 eV. The transitions between bands are smeared by 0.1 eV, and their lifetimes, which would smooth peaks and dips, are left out.", "A reflectance is a flat surface's at normal incidence, and the colour is that of its mirror reflection in daylight. They and ε are means over polarisations. The film is free-standing and has that mean ε, and the sunlight is AM1.5G. The sphere is far smaller than the wavelength, and a value for a range is a mean over photon energy. The dip is the lowest clear local minimum from 390 to 750 nm, and its place is only rough.", "r²SCAN misplaces the f levels of La, so the transitions from or to them are unreliable.", "The lowest plasmon is taken as the first energy at which ε₁ rises through zero with an ε₂ under 2, or under 5 if that zero is sharp. The strongest peak of energy loss can lie far higher. Over 8 eV ε₁ often grazes zero, so the plasmon can be many eV wide, and another zero could have counted. Its energy hasn't been tested against measurement."], "values": {"unscreened_plasma_energy_of_free_electrons_eV": 4.26, "least_unscreened_plasma_energy_over_polarisations_eV": 2.97, "polarisation_of_plasmon_and_onset": "across c", "lowest_plasmon_eV": 12.29, "interband_onset_eV": null, "reflectance_percent": {"450 nm": 41, "550 nm": 60, "633 nm": 69, "650 nm": 69}, "permittivity_at_633_nm": {"ε1": -12, "ε2": 14}, "dip_in_reflectance": {"wavelength_nm": 410, "reflectance_percent": 33}, "interband_ε2": {"0.5 eV": 74, "0.75 eV": 62, "1 eV": 43, "1.25 eV": 29, "1.5 eV": 19, "2 eV": 12, "3 eV": 6.6, "5 eV": 7.0}, "plasmonic_quality_−ε1/ε2_at_633_nm": 0.85, "colour_CIELAB": {"L*": 82, "a*": 0, "b*": 18, "C*": 18}, "sunlight_absorbed_by_an_opaque_piece_percent": 35, "daylight_through_a_10_nm_film_percent": 39, "width_of_hyperbolic_range_eV": 0.0, "absorption_of_a_small_sphere_in_water_um2_per_um3": {"400 to 700 nm": 28, "700 to 1350 nm": 4.8}, "mean_interband_ε2_from_800_to_2500_nm": 44}, "structure": {"cell": {"a": 4.482, "c": 10.142}, "sites": [["La", "2g", 0, 0.5, 0.2434], ["Pd", "1a", 0, 0, 0], ["Pd", "1b", 0.5, 0.5, 0], ["Pd", "2g", 0, 0.5, 0.6391], ["Ga", "1c", 0.5, 0.5, 0.5], ["Ga", "2g", 0, 0.5, 0.8837], ["Sn", "1d", 0, 0, 0.5]], "relaxed_in": "r²SCAN", "starting_structure": "a calculated one from the Alexandria database"}, "ground_state": {"method": "r²SCAN", "program": "dft", "energy_above_hull_meV_per_atom": 9, "magnetic_order": "none"}, "notes_on_the_results": {"notes": ["The free electrons' plasma energy is 4.26 eV (4.8 across c and 3.0 along c). The plasmon is given for light polarised across c, where the crystal conducts best. That polarisation's ε₁ first rises through zero at 3.00 eV, but with an ε₂ of 6.1 that is too damped to count as a plasmon. The lowest zero that is sharp, or has little loss, is the plasmon at 12.29 eV.", "Up to 8 eV, the mean ε₂ of the transitions between bands has a local peak of 8.9 at 4.2 eV. For light polarised across c, the ε₂ of the transitions between bands is already over 1 at 0.3 eV, the lowest energy that is looked at, so no onset is given. A clear window, in which it stays under 1 just above the plasmon, is looked for only where the plasmon lies under 5 eV.", "Between 0.5 and 5 eV, a small sphere of it in water absorbs with its most prominent peak at 2.68 eV, where its cross-section for each volume is 42 μm² per μm³ and ε is −3.0 + 5.9i for the polarisation that absorbs most. By 5 eV that cross-section has risen further, to 69. The sphere's plasmon needs ε₁ near −3.5 and a small ε₂.", "From 2.61 eV to 2.99 eV, ε₁ is negative for one polarisation and positive for another, and that is the widest of several such stretches. But to count as hyperbolic it has to be larger in size than ε₂ in both, and no such range is 0.05 eV wide. Within that stretch it comes nearest at 2.87 eV, where ε is −1.2 + 5.9i across c and 1.6 + 7.2i along c."]}, "run_times": {"this_property": ["r²SCAN single point with independent-particle optics (10 atoms, 294 k-points, 147-point k-mesh for the optics, 181 bands, k·p interpolation between the k-points): 2.0 min on 4 vCPUs (AMD EPYC)."]}}